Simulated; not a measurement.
{"formula": "Sr2DyRuO6", "space_group": "P2_1/c", "property": "dielectric response", "method": {"name": "r²SCAN finite displacements for the vibrations and the Born charges, by forces and Berry phases, and HSE06 perturbation theory for the electronic permittivity, at 0 K, in its magnetic order", "program": "our DFT code", "known_error": "In our tests of this method on magnetic insulators in which HSE06 gave a value, most of them with a U, the electronic permittivity was typically 5% from the measured one (12 crystals, whose mean errors reached 10%), and the static one typically 7% (15, many measured at room temperature, whose mean errors reached 21%), but no tested crystal had 4f in the core or had a moment on a 4d or 5d metal."}, "notes": ["Perturbation theory here doesn't take r²SCAN with spin, so the electronic permittivity is HSE06's, on the same structure.", "The indices and the reflectance, at normal incidence, hold well below the gap and above the vibrations, and the polarisability is by Clausius and Mossotti's relation. A single permittivity is a mean over directions, and the single index and the reflectance follow from the mean electronic permittivity. The principal indices are listed lowest first, and the birefringence is their spread.", "Tensors have x along a and y in the plane of a and b, and a Born tensor is that of the atom at its site's listed position, with a row for each direction of the field. An element's sites are numbered in the structure's order.", "The listed frequencies are harmonic, at Γ and transverse, with each degenerate set given once. Stability away from Γ wasn't calculated.", "The remaining notes are on the crystal's structure and ground state.", "Dy is calculated as trivalent, with its 4f electrons held in the core, so their moment and levels are left out. Its PAW file is pslibrary's, regenerated with an added f projector that was set by agreement with VASP.", "r²SCAN can choose the wrong magnetic order, or give one to a crystal that really has none."], "caution": "Some of these results are doubtful; see the notes after them.", "values": {"static_permittivity": 21.9, "electronic_permittivity": 4.82, "ionic_permittivity": 17.1, "refractive_index": 2.19, "principal_refractive_indices": [2.187, 2.193, 2.204], "birefringence": 0.017, "reflectance_below_the_gap": 0.14, "electronic_polarisability_Å3_per_formula_unit": 18.3, "static_permittivity_tensor": [[21.1, 0, -0.1], [0, 22.5, 0], [-0.1, 0, 22.3]], "electronic_permittivity_tensor": [[4.79, 0, -0.02], [0, 4.81, 0], [-0.02, 0, 4.85]], "born_charges_e": [{"site": "Sr", "mean": 2.49, "tensor": [[2.52, -0.14, -0.1], [-0.17, 2.48, 0.07], [0.06, 0.13, 2.46]]}, {"site": "Dy", "mean": 5.26, "tensor": [[5.26, -0.49, 0.74], [0.41, 5.27, 0.03], [-0.61, 0.16, 5.25]]}, {"site": "Ru", "mean": 6.11, "tensor": [[6.11, -0.2, -0.29], [0.07, 6.13, -0.06], [0.14, -0.04, 6.1]]}, {"site": "O1", "mean": -2.72, "tensor": [[-1.82, -0.01, -0.4], [-0.08, -1.62, 0.11], [-0.31, 0.08, -4.71]]}, {"site": "O2", "mean": -2.73, "tensor": [[-3.43, 1.53, 0.14], [1.46, -3.05, -0.1], [0.25, -0.11, -1.71]]}, {"site": "O3", "mean": -2.73, "tensor": [[-2.96, -1.43, 0.14], [-1.55, -3.52, 0.25], [0.23, 0.3, -1.71]]}], "infrared_active_frequencies_cm-1": [83, 88, 102, 117, 122, 122, 131, 142, 145, 185, 191, 196, 203, 203, 211, 266, 267, 277, 287, 308, 333, 348, 359, 366, 382, 394, 428, 516, 521, 531, 531, 536, 550], "permittivity_that_each_adds": [0.05, 0.22, 0.12, 0.38, 0.15, 0.27, 1.13, 0.61, 0.47, 1.82, 2.09, 2.52, 0.59, 0.7, 0.13, 0.01, 0.01, 0.05, 0.02, 0.14, 0.0, 0.81, 0.84, 1.02, 0.07, 0.03, 0.01, 0.11, 0.98, 0.05, 0.91, 0.82, 0.0], "other_optical_frequencies_cm-1": [96, 110, 112, 129, 137, 142, 148, 154, 169, 218, 244, 264, 327, 354, 385, 394, 400, 426, 569, 570, 577, 696, 737, 763], "highest_polar_longitudinal_frequency_cm-1": 731}, "structure": {"cell": {"a": 5.767, "b": 5.808, "c": 9.972, "beta": 124.99}, "sites": [["Sr", "4e", 0.2583, 0.0336, 0.7508], ["Dy", "2a", 0, 0, 0], ["Ru", "2d", 0.5, 0, 0.5], ["O", "4e", 0.1945, 0.0174, 0.2667], ["O", "4e", 0.2693, 0.6998, 0.0375], ["O", "4e", 0.3423, 0.2301, 0.0392]], "relaxed_in": "r²SCAN", "starting_structure": "a calculated one from the Materials Project"}, "ground_state": {"method": "r²SCAN", "program": "our DFT code", "energy_above_hull_meV_per_atom": 0, "magnetic_order_without_4f_moments": "antiferromagnetic"}, "notes_on_the_results": {"notes": ["Of the 17.1 that the ions add to the mean permittivity, 2.52 comes from the vibration at 196 cm⁻¹ (kinetic energy 47% Dy, 34% O and 16% Ru), 2.09 from that at 191 cm⁻¹ (51% Dy, 34% O and 12% Ru) and 1.82 from that at 185 cm⁻¹ (37% O, 36% Dy and 25% Ru). The lowest vibration that adds 0.1 or more is at 88 cm⁻¹ (50% Dy and 39% Sr), and adds 0.22. The polar vibrations' mean frequency, weighted by what each adds and taken over inverse squares, is 193 cm⁻¹.", "The lowest optical vibration's kinetic energy is 44% Sr, 36% Dy and 11% O, and the highest one's 100% O.", "Where the gap without exact exchange is narrow or closed, as it is here, HSE06's electronic permittivity can be far off.", "The structure's symmetry forbids piezoelectricity.", "For comparison, the crystal was relaxed again and calculated wholly in PBEsol, with a U of 3.5 eV on Ru. Its volume there is 1.6% smaller. Its gap on the k-mesh is then 1.17 eV. That gives a mean electronic permittivity of 5.98 and a static one of 22.8, with the lowest vibration at 81 cm⁻¹. That relaxation, and any run in PBEsol with phonons or Berry phases, count in this record's times, but not in its values.", "The remaining notes are on the crystal's structure and ground state.", "Without a U, the gap in r²SCAN of a compound with moments on an open d shell can be several times too narrow.", "The ground state leaves out spin–orbit coupling, which is strong on Ru, and can change or remove the moments, and with them the order and any gap."]}, "run_times": {"this_property": ["Our DFT code, r²SCAN finite-difference Γ-point phonons with their ground state (20 atoms, 90 k-points, spin-polarised): 37 min on 16 vCPUs (AMD EPYC).", "Our DFT code, r²SCAN single point with Berry-phase polarisation, 31 runs (20 atoms, 245 k-points, spin-polarised): 38 to 70 s each on 16 vCPUs (AMD EPYC), summing to 29 min.", "Our DFT code, HSE06 single point (20 atoms, 36 k-points, spin-polarised): 9.8 min on 16 vCPUs (AMD EPYC).", "Our DFT code, HSE06 DFPT permittivity and Born charges with their ground state (20 atoms, 36 k-points, spin-polarised): 41 min on 32 vCPUs (AMD EPYC).", "Our DFT code, PBEsol+U single point (20 atoms, 36 k-points, spin-polarised): 30 s on 4 vCPUs (AMD EPYC).", "Our DFT code, PBEsol+U single point (20 atoms, 150 k-points, spin-polarised): 30 s on 16 vCPUs (AMD EPYC).", "Our DFT code, PBEsol+U relaxation (20 atoms, 36 k-points, spin-polarised, 6 steps): 47 s on 16 vCPUs (AMD EPYC).", "Our DFT code, PBEsol+U single point with band energies, 2 runs (20 atoms, 150 k-points, spin-polarised): 42 s (bands at 29 k-points) and 65 s (bands at 147 k-points) on 16 vCPUs (AMD EPYC).", "Our DFT code, PBEsol+U DFPT Γ-point phonons, permittivity and Born charges with their ground state (20 atoms, 96 k-points, 384-point k-mesh for the field's response in a reduced basis, spin-polarised): 29 min on 32 vCPUs (AMD EPYC).", "Together these used 59 vCPU-hours."]}}